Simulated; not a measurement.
{"formula": "NaSeO2Br", "space_group": "P2_1/m", "property": "relaxed structure and formation energy", "method": {"name": "r²SCAN", "program": "dft", "known_error": "On oxides and halides in our tests, it missed measured formation enthalpies by 0.07 eV per atom and volumes by 1% on average. Its competing phases and elements may have used any of our builds. Put on one zero, their energies agreed within 0.13 meV per atom in nine of ten, but about one magnetic run in fifty ended in another state."}, "notes": ["A learned potential took the relaxation's first steps, and DFT finished it. No distortion of lower symmetry was looked for, except any that an order of spins or orbitals brings, so the crystal may be unstable against one.", "The hull is built from a list of measured and predicted phases of these elements, in the same method. Most of those were relaxed by a learned potential and then loosely by DFT, which in a few left the potential's cell as it was.", "A label such as O1 counts that element's sites, in the structure's order.", "The formation energy is relative to bcc Na, trigonal Se, solid Br₂ and O₂ molecules.", "Our list of phases has no other structure of this formula, so none was compared.", "The gap in r²SCAN is typically 20 to 30% too narrow, by our tests."], "structure": {"cell": {"a": 6.345, "b": 4.009, "c": 7.371, "beta": 103.49}, "sites": [["Na", "2e", 0.2154, 0.25, 0.457], ["Se", "2e", 0.1266, 0.25, 0.8972], ["Br", "2e", 0.5621, 0.25, 0.2683], ["O", "2e", 0.9317, 0.25, 0.0471], ["O", "2e", 0.9717, 0.25, 0.6863]], "relaxed_in": "r²SCAN", "before_relaxation": {"source": "a calculated one from the Alexandria database", "space_group": "P2_1/m", "cell": {"a": 6.464, "b": 4.045, "c": 7.469, "beta": 103.03}, "sites": [["Na", "2e", 0.2189, 0.25, 0.4576], ["Se", "2e", 0.1263, 0.25, 0.8955], ["Br", "2e", 0.563, 0.25, 0.2655], ["O", "2e", 0.9297, 0.25, 0.0461], ["O", "2e", 0.9732, 0.25, 0.6841]]}}, "values": {"formation_energy_eV_per_atom": -1.092, "energy_above_hull_meV_per_atom": 53, "cohesive_energy_eV_per_atom": 3.22, "band_gap_eV": 1.94, "gap_is_direct": false, "least_direct_gap_eV": 2.36, "density_g_per_cm3": 3.9, "volume_Å3_per_atom": 18.23, "magnetic_order": "none", "dimensions_of_bonding": 3, "is_polar": false, "nearest_neighbours_Å": {"Se–O": 1.63, "Na–O": 2.44, "Na–Br": 2.86}, "neighbours": {"Na": "4 O (2 at 2.44, 1 at 2.54 and 1 at 3.14 Å) and 3 Br (1 at 2.86 and 2 at 2.96 Å)", "Se": "4 O (1 at 1.63, 1 at 1.84 and 2 at 2.10 Å, the nearest two 103° apart)", "Br": "3 Na (1 at 2.86 and 2 at 2.96 Å)", "O1": "3 Se (1 at 1.84 and 2 at 2.10 Å) and 1 Na at 3.14 Å", "O2": "1 Se at 1.63 Å and 3 Na (2 at 2.44 and 1 at 2.54 Å)"}, "shortest_distances_of_other_pairs_Å": {"Na–Se": 3.42, "Na–Na": 3.56}, "lowest_mixture_of_other_formulas": [{"formula": "SeO2", "space_group": "P4_2/mbc", "share_of_atoms": 0.6, "formation_energy_eV_per_atom": -0.705, "structure_is_from": "the Materials Project"}, {"formula": "NaBr", "space_group": "Fm-3m", "share_of_atoms": 0.4, "formation_energy_eV_per_atom": -1.807, "structure_is_from": "the Materials Project"}], "energy_above_that_mixture_meV_per_atom": 53}, "notes_on_the_results": {"notes": ["Through its 3 Br and 4 O, Na shares edges with 6 Na and 2 Se, and corners with 2 Se. Through its 4 O, Se shares edges with 2 Na and 2 Se, and corners with 2 Na and 2 Se (Se–O–Se 146°).", "No moments survive from a start with parallel spins.", "The band gap is indirect, from Γ to a point near k = (0.5, 0.36, −0.5). The least direct gap lies at a point near k = (0.12, 0.35, 0.41). Here k is in the reciprocal axes of the conventional cell."]}, "run_times": {"relaxation_and_ground_state": ["The learned potential PET-MAD, first guess at the structure, which DFT may not use (10 atoms): 13 s on 4 vCPUs (AMD EPYC).", "r²SCAN single point, 2 runs (10 atoms): 13 s (48 k-points, spin-polarised) and 21 s (210 k-points) on 4 vCPUs (Intel Xeon).", "r²SCAN relaxation (10 atoms, 48 k-points, 7 steps): 23 s on 4 vCPUs (Intel Xeon).", "r²SCAN single point with band energies (10 atoms, 48 k-points, bands at 121 k-points): 7 s on 16 vCPUs (Intel Xeon).", "r²SCAN single point with band energies, 2 runs (10 atoms, 48 k-points): 17 s (bands at 66 k-points) and 17 s (bands at 45 k-points) on 4 vCPUs (Intel Xeon).", "Together these used 8.8 vCPU-minutes."]}}